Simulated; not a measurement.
{"formula": "CuIr2O6", "space_group": "P321", "property": "electric field gradients and quadrupole couplings", "method": {"name": "r²SCAN+U (U = 3 eV on Cu)", "program": "dft", "known_error": "These runs use the DFT code's usual PAW data, as the ground state did."}, "notes": ["The gradients are for atoms at rest. Vzz is the tensor's principal value of largest size. A coupling is the size of eQVzz/h, for the isotope's tabulated quadrupole moment Q (Stone, IAEA, INDC(NDS)-0833, 2021). A site's number counts its element's sites in the structure's order.", "Spin–orbit coupling is left out, which can move the gradients at and beside Ir. In our tests it moved some heavy elements' by next to nothing, and Bi's in Bi₂Se₃ by over half.", "The gradient at Ir depends on how its open d shell is filled, which spin–orbit coupling, left out here, can change. In our tests on four salts of Fe with nearly degenerate d orbitals, the splittings were mostly 1.6 to 3 times too large.", "The remaining notes are on the crystal's structure and ground state.", "The magnetic orders were compared without spin–orbit coupling, which is strong on Ir, and can change which is lowest.", "r²SCAN+U can choose the wrong magnetic order, or give one to a crystal that really has none."], "caution": "Some of these results are doubtful; see the notes after them.", "structure": {"cell": {"a": 8.596, "c": 4.263}, "sites": [["Cu", "1a", 0, 0, 0], ["Cu", "2d", "1/3", "2/3", 0.4969], ["Ir", "3e", 0.3462, 0, 0], ["Ir", "3f", 0.6798, 0, 0.5], ["O", "6g", 0.1051, 0.2234, 0.2415], ["O", "6g", 0.11, 0.5688, 0.25], ["O", "6g", 0.215, 0.4424, 0.7416]], "relaxed_in": "r²SCAN+U (U = 3 eV on Cu)", "starting_structure": "a calculated one from the Alexandria database"}, "values": {"sites": {"Cu1": {"Vzz_1e21_V_per_m2": 0.08, "asymmetry": 0.0, "isotope": "63Cu", "quadrupole_coupling_size_MHz": 0.4, "highest_NQR_line_MHz": 0.2}, "Cu2": {"Vzz_1e21_V_per_m2": 0.56, "asymmetry": 0.0, "isotope": "63Cu", "quadrupole_coupling_size_MHz": 2.97, "highest_NQR_line_MHz": 1.49}, "Ir1": {"Vzz_1e21_V_per_m2": 11.7, "asymmetry": 0.89, "Vzz_axis": "at 53° to its shortest bond (to O)", "isotope": "191Ir", "quadrupole_coupling_size_MHz": 231, "highest_NQR_line_MHz": 130}, "Ir2": {"Vzz_1e21_V_per_m2": 13.4, "asymmetry": 0.92, "Vzz_axis": "along c", "isotope": "191Ir", "quadrupole_coupling_size_MHz": 264, "highest_NQR_line_MHz": 150}, "O1": {"Vzz_1e21_V_per_m2": -8.3, "asymmetry": 0.91, "isotope": "17O", "quadrupole_coupling_size_MHz": 5.14, "highest_NQR_line_MHz": 1.38}, "O2": {"Vzz_1e21_V_per_m2": -8.5, "asymmetry": 0.86, "isotope": "17O", "quadrupole_coupling_size_MHz": 5.26, "highest_NQR_line_MHz": 1.42}, "O3": {"Vzz_1e21_V_per_m2": -9.22, "asymmetry": 0.72, "isotope": "17O", "quadrupole_coupling_size_MHz": 5.71, "highest_NQR_line_MHz": 1.58}}}, "ground_state": {"method": "r²SCAN+U", "program": "dft", "energy_above_hull_meV_per_atom": 71, "magnetic_order": "ferrimagnetic", "kind_of_order_is_decided_in_this_method": false}, "notes_on_the_results": {"notes": ["By Löwdin's projections in the DFT code, Ir1's d orbitals hold 6.85 electrons, and dxy + dx²−y² − (dxz + dyz)/2 − dz² is +0.08, with z along the axis of Vzz; Ir2's d orbitals hold 6.86 electrons, and dxy + dx²−y² − (dxz + dyz)/2 − dz² is +0.09, with z along the axis of Vzz. These counts move charge from anions to cations, so they compare only between sites with like neighbours, and to about 0.03 electron. A positive imbalance makes Vzz more positive, but uneven p orbitals, which aren't counted, often outweigh it.", "The gradient at Ir1 and Ir2 is less sure than the known error says.", "At Cu1, Cu2, O1, O2 and O3, a coarser mesh of k-points may change the gradient by up to a quarter, or by 0.04 × 10²¹ V/m² where it is small.", "The gradients are those of the magnetic state, whose order, uneven filling of the orbitals or slight distortion can give a site a gradient or an asymmetry that the structure's symmetry forbids. Where it makes a site's atoms differ, the largest is given. Vzz runs from −8.30 to −7.71 at O1, from −8.50 to +8.19 at O2 and from −9.22 to −8.45 at O3. An NQR line leaves out the hyperfine field of that order, which would split it.", "Where the asymmetry is near 1, Vzz's sign and axis say little.", "The remaining notes are on the crystal's structure and ground state.", "The crystal lies 71 meV per atom above another structure of this formula, one built by analogy with a form of CuSb₂O₆, in space group P4_2/mnm.", "The magnetic order is undecided, since the lowest states are too close to rank with confidence.", "In its magnetic order, a distortion shifts atoms by up to 0.01 Å, which is averaged out in the structure that is given.", "The electrons with a U may settle in several states, and this is the lowest that a search found in this cell.", "The crystal comes out as a metal with its U, which suits insulators: a U favours moments, and an order of charges or orbitals that would open a gap can be missed."]}, "run_times": {"this_property": ["r²SCAN+U single point with electric field gradients (27 atoms, 360 k-points, spin-polarised): 2.5 min on 16 vCPUs (Intel Xeon).", "r²SCAN+U single point with electric field gradients on a coarser k-mesh as a check (27 atoms, 250 k-points, spin-polarised): 93 s on 16 vCPUs (Intel Xeon).", "r²SCAN+U single point (27 atoms, 576 k-points, spin-polarised): 3.4 min on 16 vCPUs (AMD EPYC).", "Together these used 2.0 vCPU-hours."]}}